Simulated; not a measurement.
{"formula": "TiVCu", "space_group": "P4/nmm", "property": "orbital make-up of the electronic states", "method": {"name": "r²SCAN, with Löwdin's projections of the states", "program": "our DFT code", "known_error": "In our tests on 61 crystals, our DFT code and VASP agreed within 0.05 eV on a centre and 1 point on a share nine times in ten, but another choice of orbitals often changes a share by 10 to 60% of itself, and typically moves a centre by 0.1 eV, or by 0.3 for an early metal's d and 0.7 for a metal's p."}, "notes": ["Our DFT code projects the states on free atoms' orbitals, made orthogonal by Löwdin's method, and our own script averages over energy, so counts and shares are approximate.", "A shell's centre is the mean energy of the middle 80% of its filled states, over all its element's atoms, and its marks are the means around their 10% and 90% points. Its count includes its share of the bonds, so a formally empty shell has one too.", "Energies are from the Fermi level, and states are counted down to −12 eV, or −17 for Ti 3d and V 3d. A shell may have gaps between its marks, so its centre is a mean and needn't be a level. Weight in a distant band can pull a mark far out, and the centre too.", "Densities of states are of both spins, and are converged to about 5%, except beside narrow peaks and in dips. Those at the Fermi level are averaged over about 0.1 eV, so beside a steep edge they take in its tail.", "The rest of the states lies in shells that aren't named, such as most elements' outer s, or in no orbital, as between the atoms. Most metals' empty p shells aren't projected on, so their neighbours' counts and shares take in part of that weight.", "The remaining notes are on the crystal's structure and ground state.", "r²SCAN can give a metal moments that are too large, or that the real one lacks, and can choose the wrong order."], "caution": "The crystal's structure or ground state is in some doubt; see the notes after the results.", "structure": {"origin_choice": 2, "cell": {"a": 3.108, "c": 8.7}, "sites": [["Ti", "2c", 0.25, 0.25, 0.2382], ["V", "2c", 0.25, 0.25, 0.5802], ["Cu", "2c", 0.25, 0.25, 0.9269]], "relaxed_in": "r²SCAN", "starting_structure": "a calculated one from the Alexandria database"}, "values": {"filled_shells": {"Ti 3d": {"electrons_per_atom": 3.0, "centre_eV": -1.69, "lower_mark_eV": -4.0, "upper_mark_eV": -0.3}, "V 3d": {"electrons_per_atom": 4.0, "centre_eV": -1.52, "lower_mark_eV": -2.8, "upper_mark_eV": -0.4}, "Cu 3d": {"electrons_per_atom": 9.7, "centre_eV": -3.5, "lower_mark_eV": -4.5, "upper_mark_eV": -2.4}}, "states_at_the_fermi_level_per_eV_per_atom": 0.8, "mean_states_per_eV_per_atom_in_ranges_from_the_fermi_level": {"−1.5 to 0 eV": 0.98, "−0.3 to 0 eV": 0.75, "0 to 0.3 eV": 0.9, "0 to 1.5 eV": 0.91}, "shares_at_the_fermi_level_percent": {"V 3d": 40, "Ti 3d": 39, "Cu 3d": 3, "the rest": 19}, "states_at_the_fermi_level_per_eV_per_atom_of_its_element": {"Ti 3d": 0.92, "V 3d": 0.95, "Cu 3d": 0.076}}, "ground_state": {"method": "r²SCAN", "program": "our DFT code", "energy_above_hull_meV_per_atom": 0, "magnetic_order": "antiferromagnetic"}, "notes_on_the_results": {"notes": ["Within 1.5 eV of the Fermi level the density of states, per eV and atom and averaged over about 0.1 eV, is highest (1.52) at +1.15 eV. Within 1.5 eV of the Fermi level it is lowest (0.46) at +0.70 eV.", "The remaining notes are on the crystal's structure and ground state.", "In its magnetic order, a distortion strains the crystal by up to 0.7%, which is averaged out in the structure that is given."]}, "run_times": {"this_property": ["Our DFT code, r²SCAN single point with density of states (12 atoms, 9×9×9 k-mesh, 16×16×16 k-mesh for the density of states, spin-polarised): 79 s on 16 vCPUs (AMD EPYC)."]}}